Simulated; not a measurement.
{"formula": "KScGeCl6", "space_group": "P-31c", "property": "refractive index and optical absorption", "method": {"name": "r²SCAN+rVV10 by independent particles, moved to HSE06's gap, without excitons, local fields, phonons or spin–orbit coupling", "program": "dft", "known_error": "In our tests on 54 crystals with direct gaps over 1.2 eV, it missed the refractive index measured below the gap by 3% on average, while Abbe numbers were about a quarter too high, and absorption near the edge was often only half the measured."}, "notes": ["The onsets rest on HSE06's gap, which is too narrow in such halides, and leave out excitons, which lower a real edge and so take back part of that error. In our tests on five, that gap lay from 1.5 eV under the measured edge of absorption to 0.3 above it.", "Coordinates of k are in the reciprocal axes of the conventional cell.", "The remaining notes are on the crystal's structure and ground state.", "The gap of a halide in r²SCAN+rVV10 is typically 25 to 35% too narrow, by our tests."], "structure": {"cell": {"a": 6.713, "c": 13.045}, "sites": [["K", "2b", 0, 0, 0], ["Sc", "2c", "1/3", "2/3", 0.25], ["Ge", "2d", "2/3", "1/3", 0.25], ["Cl", "12i", 0.0177, 0.3786, 0.1392]], "relaxed_in": "r²SCAN+rVV10", "starting_structure": "a calculated one from the Alexandria database"}, "values": {"refractive_index_at_long_wavelengths": 1.85, "electronic_permittivity": 3.42, "refractive_index_at_589_nm": 1.9, "refractive_index_at_589_nm_by_polarisation": {"across c": 1.94, "along c": 1.84}, "birefringence_at_long_wavelengths": 0.077, "birefringence_at_589_nm": 0.097, "abbe_number": 21, "onset_of_direct_absorption_at_1_per_μm_eV": 4.39, "onset_above_band_gap_eV": 0.0, "onset_of_direct_absorption_at_10_per_μm_eV": 4.39, "direct_absorption_at_589_nm_per_μm": 0, "efficiency_of_an_ideal_solar_cell_0.5_μm_thick_by_direct_absorption_percent": 0.0}, "ground_state": {"method": "r²SCAN+rVV10", "program": "dft", "energy_above_hull_meV_per_atom": 28, "magnetic_order": "none"}, "notes_on_the_results": {"notes": ["Every transition is moved up by 0.95 eV, which makes the least direct gap 4.39 eV, as in HSE06. That is also its band gap.", "The transition across r²SCAN+rVV10's least direct gap, at a point near k = (0.45, −0.21, 0.05), is weak: its Kane energy 2|p|²/m is 0.85 eV, as a mean over polarisations (1.3 across c and 0.00 along c). That is summed over the 2 transitions within about 0.03 eV of the lowest. The first transition at that point whose mean Kane energy is 1 eV or more lies 0.09 eV higher. But absorption is strong just above that gap, so the transition across the least direct gap doesn't describe the edge.", "Some polarisation reaches 1 per μm at 4.39 eV, and at 4.48 eV all of them do, a spread of 0.08 eV. By axis, it is first reached at 4.39 eV across c and 4.48 eV along c.", "Up to 11 eV, the mean ε₂, smoothed by 0.1 eV, has peaks of 5.3 at 4.5 eV, 5.7 at 6.2 eV and 7.2 at 8.0 eV."]}, "run_times": {"this_property": ["HSE06 single point with band energies (18 atoms, 12 k-points, bands at 5 k-points): 42 s on 16 vCPUs (Intel Xeon).", "r²SCAN+rVV10 single point with independent-particle optics (18 atoms, 48 k-points, 177 bands, k·p interpolation between the k-points): 1.7 min on 4 vCPUs (Intel Xeon).", "r²SCAN+rVV10 single point with independent-particle optics (18 atoms, 48 k-points, 1 k-point for the optics, 49 empty bands): 77 s on 4 vCPUs (Intel Xeon).", "Together these used 23 vCPU-minutes."]}}